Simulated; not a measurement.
{"step": "SiH3Br* → SiH2Br* + H*", "face": "TaSi₂(10-12)", "about": "Part of a network of reactions for the thermal atomic layer deposition of TaSi2 on itself. The slab was cut from the crystal at rev-vdW-DF2's lattice (a = 4.800, c = 6.586 Å), and is 7.6 Å thick, with its lowest 52% of atoms held and Si outermost. In rev-vdW-DF2 it had the lowest surface energy of 24 endings of 6 low-index faces that aren't polar, each in its smallest cell, at chemical potentials midway between those of the film's equilibria with its two neighbouring solids. In rev-vdW-DF2's tests of this slab with Cl, CO and an adatom, a finer k-mesh than the energies' moved an energy of adsorption by up to 0.009 eV (0.6%), a wider cell (where the site was the same) by 0.01 eV (0.7%), and more held layers by 0.06 eV (3.8%), where the percentages are of those energies' mean size.", "method": "Plane-wave PAW DFT in our DFT code. rev-vdW-DF2 made the structures and vibrations, from starts that learned potentials proposed, and r²SCAN+rVV10, optB88-vdW and RPBE are single points on those structures. optB88-vdW is close kin to rev-vdW-DF2, so their agreement shows little, and RPBE has no dispersion, so it binds large fragments too weakly. A star marks what is adsorbed. Each fragment is alone in its cell on a clean face, where a film that grows is crowded and rough. Energies are electronic, with no zero-point energy unless they say so. The slab is Ta27Si60, with its lowest 45 atoms held, in a cell of 1.53 nm² by 25 Å, with a dipole correction. Its k-mesh is 2×2 shifted for structures and 3×3 shifted for energies, which are extrapolated from a Gaussian smearing of 0.2 eV. Each energy had a search for lower electronic states. rev-vdW-DF2's also tested for a magnet, and the other methods have spin only where it found one. Wavenumbers are with the slab held still, so by the reduced mass the stretch of a bond to one of its atoms is too low, by up to about half where that atom is much the lighter. Reactants and products are each at their lowest found, and apart, from runs that aren't among those timed here. For a metal complex that any cycle doses, a whole silane, H2, O2, O3 and N2O, that is only among the forms in which it lands from the gas. Free molecules and solids were relaxed in rev-vdW-DF2 too, in cells and meshes of their own, and each method has one cutoff for them and the slab. Atoms count as bonded within 1.22 times the sum of their covalent radii plus 0.1 Å, and hollows of different stacking aren't told apart.", "search": "The learned potential PET-MAD began 18 scans and 40 guesses with the bonds half made, and refined the lowest, which it also tried at 24 other places. Another learned potential climbed from 32 copies of the lowest tops. DFT tried 2 of the lowest paths, and a lower one may exist. Moves between sites and conformers are taken to be faster than the step. One calculator jumped between all these structures, which is the likely cause of any warning on its trajectory's energy.", "known_errors": ["Against 15 barriers of small molecules on Ru, Rh, Ir and NiAl, derived from measurements (three are those of functionals that match molecular beams, one of them RPBE), the mean absolute error was 0.41 eV (46% of the mean size) in rev-vdW-DF2, 0.50 (55%) in r²SCAN+rVV10, 0.35 (39%) in optB88-vdW and 0.16 (18%) in RPBE. On average rev-vdW-DF2 put the 7 from the gas 0.56 eV (77%) too low, the 5 splittings on the surface 0.29 eV (31%) too low and the 3 recombinations 0.28 eV (22%) too high. In rev-vdW-DF2, 29 differences between them of over 0.2 eV (0.87 on average) were 58% off, and 86% had the right sign. So rev-vdW-DF2 missed our pass mark (0.2 eV and 25%, with differences under 50% off and 85% right in sign). RPBE met it. Trends between faces are barely tested. No measured case had a halogen, a precursor or a large ligand, or was on Mo or a silicide.", "A random 162 steps were searched again on PET-MAD alone, about three times as hard and from another seed. In rev-vdW-DF2 its top was over 0.1 eV lower (about 14% of a typical barrier) in 24, and that much higher in 11. Only 10 of the lower ones were converged saddles that lead to the products, and those were at most 0.5 eV lower.", "As a test of the program alone, VASP made r²SCAN+rVV10 single points on the same structures for 1099 steps of smaller fragments without spin. Its barriers differed from our DFT code's by a mean 0.004 eV (0.6% of their mean size), and by at most 0.03."], "outcome": "The top is a saddle that was converged on DFT's forces, with a negative curvature along its mode. DFT relaxations from its two sides gave the structures before and after it. Those could stop at 0.05 eV/Å, so either may be a shelf and no true minimum.", "top_above_the_reactants_eV": {"r²SCAN+rVV10": 0.56, "optB88-vdW": 0.61, "RPBE": 0.85}, "top_above_the_free_molecule_eV": {"r²SCAN+rVV10": 0.21, "optB88-vdW": 0.19, "RPBE": 1.0, "signs": "agree"}, "reaction_energy_eV": {"rev-vdW-DF2": -1.09, "r²SCAN+rVV10": -1.25, "optB88-vdW": -0.78, "RPBE": -0.72, "range": "0.53 eV, 55% of their mean size (0.47 eV without RPBE)", "signs": "agree"}, "rates": {"about": "By transition-state theory, at kT/h over the highest in free energy of the top and the two sides, with no tunnelling, diffusion or count of equivalent paths. Where two fragments meet, a constant is per site, and is to be multiplied by both coverages. The adsorbate's atoms vibrate harmonically on a rigid slab, with imaginary modes and those under 50 cm⁻¹ raised to that, which understates the entropy of what is loosely bound.", "°C": [200, 300, 400], "forward": {"rev-vdW-DF2_zero_point_change_to_the_top_eV": -0.08, "rev-vdW-DF2_prefactor_over_the_top_at_300_°C_per_s": "3.3e+11", "log10_rate_constant_per_s": {"rev-vdW-DF2": [6.8, 7.6, 8.2], "r²SCAN+rVV10": [6.4, 7.3, 8.0], "optB88-vdW": [5.8, 6.8, 7.5], "RPBE": [3.3, 4.7, 5.8], "range": [3.5, 2.9, 2.4], "range_without_RPBE": [1.0, 0.8, 0.7]}}, "backward": {"rev-vdW-DF2_zero_point_change_to_the_top_eV": -0.01, "rev-vdW-DF2_prefactor_over_the_top_at_300_°C_per_s": "2.4e+13", "log10_rate_constant_per_s": {"rev-vdW-DF2": [-3.7, -0.7, 1.5], "r²SCAN+rVV10": [-5.9, -2.4, 0.0], "optB88-vdW": [-1.4, 1.2, 3.1], "RPBE": [-3.3, -0.3, 1.8], "range": [4.5, 3.6, 3.1], "range_without_RPBE": [4.5, 3.6, 3.1]}}, "from_the_gas": {"about": "Of an ideal gas that is trapped at every collision, and then either leaves or takes this step, on 15 sites a nm².", "collisions_per_site_and_s_at_10_Pa": [7700.0, 7000.0, 6400.0], "log10_chance_per_collision": {"rev-vdW-DF2": [-5.2, -4.9, -4.6], "r²SCAN+rVV10": [-5.7, -5.2, -4.9], "optB88-vdW": [-5.5, -5.1, -4.8], "RPBE": [-14.1, -12.2, -10.8], "range": [8.9, 7.3, 6.2], "range_without_RPBE": [0.5, 0.3, 0.3]}}}, "in_rev-vdW-DF2": {"apart": {"SiH3Br*": "no bond to the slab", "H*": "H to 1 Si and 1 Ta", "SiH2Br*": "Si to 2 Si and 2 Ta; H to 1 Ta (×2)"}, "along_the_path": {"before": {"eV_against_the_top_on_the_structures_mesh": -0.49, "parting_Si1–H3_Å": 1.49, "bonded": "no bond to the slab"}, "top": {"eV_against_the_top_on_the_structures_mesh": 0.0, "parting_Si1–H3_Å": 1.61, "bonded": "Si to 1 Si; H to 1 Si; Br to 1 Ta"}, "after": {"eV_against_the_top_on_the_structures_mesh": -0.34, "parting_Si1–H3_Å": 2.66, "bonded": "Si to 1 Si; H to 1 Si; Br to 1 Ta"}}, "at_the_top": {"bonds_to_the_slab_Å": {"Si1–Si(s)": [2.89], "H3–Si(s)": [1.79], "Br5–Ta(s)": [3.21]}, "own_bonds_Å": {"Si1–H2": 1.5, "Si1–H3": 1.61, "Si1–H4": 1.5, "Si1–Br5": 2.33}, "bader_charge_e": -0.27, "bader_charges_e": {"Si1": 2.19, "H2": -0.62, "H3": -0.57, "H4": -0.63, "Br5": -0.64}, "work_function_eV": {"clean": 4.94, "with_it": 4.87}, "d_band_centre_of_the_bonded_atoms_when_clean_eV": 0.61, "largest_move_of_a_slab_atom_Å": 0.12, "wavenumbers_cm-1": "171i 36 56 73 155 296 364 536 546 684 772 933 1340 2020 2119", "structure_Å": "Si1 0.00 0.00 1.87; H2 -1.46 -0.37 1.88; H3 1.24 0.44 0.94; H4 0.33 0.67 3.16; Br5 0.95 -2.12 1.98; Si(s) -0.71 1.33 -0.60; Si(s) 2.42 0.27 -0.41; Ta(s) 1.51 -2.27 -1.18"}}, "notes": ["SiH3Br* is taken as it lands from the gas, with no full bond from its Si to the slab. A form with one may be much lower, and may be the one in which it lands on another face.", "In RPBE the reactant lies above the free molecule at this structure, so that method's rates here mean little."], "doubts": ["Some of these results are doubtful; see the notes after them."], "notes_on_the_results": {"doubts": ["On PET-MAD the molecule broke as it landed in 12 of 40 tries, so it probably also has a faster way to split than this one."]}, "run_times": ["a search for a fragment's poses with the learned potential PET-MAD (92 atoms): 312 s on 16 vCPUs (AMD EPYC).", "a search for a step's saddles with the learned potential PET-MAD (92 atoms): 2,186 s on 16 vCPUs (AMD EPYC).", "rev-vdW-DF2 search for a saddle and its ends in our DFT code, with the learned potential PET-MAD choosing the steps, 2 runs (92 atoms): 437 to 1,179 s each on 16 vCPUs (AMD EPYC).", "rev-vdW-DF2 relaxation of a slab in our DFT code (87 atoms): 36 s on 16 vCPUs (AMD EPYC).", "rev-vdW-DF2 single point on a slab in our DFT code, with a search for lower electronic states, 3 runs (87 to 92 atoms): 24 to 401 s each on 16 vCPUs (AMD EPYC).", "r²SCAN+rVV10 single point on a slab in our DFT code, with a search for lower electronic states, 2 runs (87 to 92 atoms): 135 to 293 s each on 16 vCPUs (AMD EPYC).", "optB88-vdW single point on a slab in our DFT code, with a search for lower electronic states, 2 runs (87 to 92 atoms): 43 to 93 s each on 16 vCPUs (AMD EPYC).", "RPBE single point on a slab in our DFT code, with a search for lower electronic states, 2 runs (87 to 92 atoms): 48 to 83 s each on 16 vCPUs (AMD EPYC).", "searches for saddles and their ends with a learned potential, and not DFT (92 atoms): 30 s on one shared H100.", "rev-vdW-DF2 force constants of an adsorbate by finite differences in our DFT code (92 atoms): 722 s on 16 vCPUs (AMD EPYC)."]}